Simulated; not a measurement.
{"material": "amorphous Al₄₅B₃₉Si₁₆ oxynitride with 46% N", "nominal_atomic_percent": {"Al": 19.7, "B": 17.07, "N": 25.86, "O": 30.36, "Si": 7.0}, "how_its_cells_were_made": "The learned potential PET-MAD-S 1.6 cooled 6 melts of about 100 atoms (starting temperature 3600 to 4200 K) at 100 to 120 K/ps, with its pressure corrected to DFT's, to 45% of their starting temperature, and then to 300 K in a few ps. VASP, in r²SCAN+rVV10 without spin, then relaxed each glass's atoms and volume at 0 K. Springs kept the hot anions from pairing. So fast a quench leaves more disorder than a real glass has, and the composition may really crystallise or unmix.", "caution": "Some of these results are doubtful; see the notes after them.", "cells": 6, "density": {"method": "The volume that VASP's r²SCAN+rVV10 gave after the learned potential's quench.", "known_error": "It was 4% from the measured density (root mean square) in 45 oxide glasses and dense films.", "g_per_cm3": 2.69}, "thermal_conductivity": {"method": "Calculated by the harmonic theory of Allen and Feldman, in r²SCAN+rVV10 without spin, by our plane-wave PAW DFT code. That relaxed each cell's atoms again at its volume, to 0.003 eV/Å, and found its force constants by perturbation theory, at 500 eV and Γ. They were interpolated to 4×4×4 wavevectors, with the long-ranged forces of the Born charges. A mode's diffusivity sums its couplings to the others by the heat flux, and we gave that sum's delta function a Gaussian's standard deviation of 1.7 to 1.9 meV, which is four spacings of the lower half of the modes. The modes have Bose–Einstein statistics, and the structure is frozen at every temperature. Anharmonicity, the long free paths of sound waves, any electrons' heat and a film's interfaces are left out.", "known_error": "It usually reads low, and it failed its check on films. For about 55 bulk oxide glasses at room temperature, it gave a median 0.8 of the measured value, and 0.65 to 1.1 for eight in ten. About a quarter of those were measured as diffusivities, which we multiplied by our own heat capacities. For 19 oxide and nitride films the median was 0.8 too, but that range was 0.5 to 1.6, and it predicted the changes between one laboratory's films no better than assuming none. In–Zn and In–Ga–Zn oxides read 0.45 to 0.75, and no oxide of Hf or Zr could be checked. Other temperatures are nearly unchecked, and the cold values can be much lower still, as Si₃N₄'s was at 100 K.", "numerical_tests": "In tests on three to fourteen oxide cells each, other k-points, a higher cutoff or HSE06 moved the value at 300 K by under 2%. Twice the atoms moved Al₂O₃'s by 2%, and SiO₂'s by −1 ± 8%. VASP's force constants, with our own sum, agreed within 3% in two cells.", "cautions": ["Some of these results are doubtful; see the notes after them."], "at_300_k_w_per_m_k": 1.12, "its_standard_error_over_the_cells": 0.04, "by_cell_at_300_k_w_per_m_k": {"1": 1.19, "2": 1.09, "3": 1.13, "4": 1.19, "5": 1.17, "6": 0.935}, "thermal_diffusivity_at_300_k_mm2_per_s": 0.522, "by_temperature_w_per_m_k": {"100 K": 0.45, "150 K": 0.695, "200 K": 0.88, "250 K": 1.02, "300 K": 1.12, "400 K": 1.26, "500 K": 1.34, "600 K": 1.39}, "notes_on_the_results": {"cautions": ["In cell 4, halving or doubling the Gaussian changes the value at 100 K by 12%."]}}, "minimum_thermal_conductivity": {"method": "Cahill and Pohl's formula, for comparison, with the speeds of sound from Voigt's averages of VASP's r²SCAN+rVV10 elastic constants. For those a learned potential proposed how the ions follow a strain.", "known_error": "For about 75 oxides and nitrides, the value at 300 K was a median 1.0 times the measured one, and 0.7 to 1.6 for eight in ten. Such cells' Young's moduli average about a fifth under the measured ones, so the speeds are probably a tenth low.", "longitudinal_and_transverse_speeds_km_per_s": [8.18, 4.52], "at_300_k_w_per_m_k": 1.4, "at_high_temperature_w_per_m_k": 2.0}, "thermodynamics": {"method": "Our harmonic sums over the same r²SCAN+rVV10 modes of our DFT code, at constant volume.", "known_error": "They weren't checked against measurements. They leave out anharmonicity, expansion, the glass transition and the configurational entropy.", "heat_capacity_j_per_g_k": {"100 K": 0.226, "150 K": 0.395, "200 K": 0.549, "250 K": 0.682, "300 K": 0.795, "400 K": 0.965, "500 K": 1.08, "600 K": 1.16}, "vibrational_entropy_at_300_k_j_per_k_and_mole_of_atoms": 11.4, "zero_point_energy_mev_per_atom": 112.0}, "vibrations": {"method": "Our sums over the same harmonic r²SCAN+rVV10 modes and Allen–Feldman diffusivities of our DFT code, with the cells pooled. A participation ratio is 1 where all atoms share a mode's energy equally.", "known_error": "They weren't checked against measurements. In four cells of various glasses, VASP's wavenumbers agreed within about 5 cm⁻¹ (root mean square). So small a cell describes the lowest band poorly, and overstates a localised mode's participation ratio.", "columns": ["per cent of the modes", "their mean diffusivity in mm²/s", "per cent of the conductivity at 300 K", "their mean participation ratio at Γ", "per cent of the infrared intensity at Γ, by the Born charges of every cell"], "by_wavenumber_per_cm": {"0 to 100": [2.3, 1.22, 9.4, 0.32, 0.2], "100 to 200": [9.4, 0.747, 22.9, 0.4, 0.9], "200 to 300": [12.0, 0.637, 23.3, 0.42, 2.2], "300 to 400": [11.7, 0.548, 17.4, 0.43, 3.8], "400 to 500": [10.1, 0.458, 10.9, 0.43, 5.5], "500 to 600": [9.6, 0.361, 6.9, 0.4, 6.9], "600 to 700": [9.9, 0.27, 4.3, 0.34, 9.6], "700 to 800": [8.3, 0.224, 2.4, 0.3, 10.7], "800 to 900": [6.1, 0.17, 1.0, 0.21, 9.0], "900 to 1000": [5.2, 0.135, 0.5, 0.16, 7.1], "1000 to 1100": [4.2, 0.125, 0.3, 0.12, 9.1], "1100 to 1200": [3.3, 0.15, 0.2, 0.12, 8.6], "1200 to 1300": [3.1, 0.168, 0.2, 0.1, 9.7], "1300 to 1400": [2.3, 0.185, 0.1, 0.08, 7.8], "1400 to 1500": [1.7, 0.142, 0.0, 0.05, 5.2], "1500 to 1600": [0.4, 0.071, 0.0, 0.02, 1.3], "1700 to 1800": [0.1, 0.025, 0.0, 0.02, 0.3], "1800 to 1900": [0.1, 0.097, 0.0, 0.02, 0.5], "1900 to 2000": [0.3, 0.04, 0.0, 0.02, 1.6]}}, "dielectric_response": {"method": "Perturbation theory in r²SCAN+rVV10 by our DFT code, on a shifted 2×2×2 mesh, with the ions' part from the harmonic modes at Γ. One soft mode can dominate that part in a cell, so these are medians over every cell.", "known_error": "These weren't themselves checked against measurements. In 356 oxide cells both constants were a median 2% above those of a method in VASP, whose static constant erred by about 25% against measured oxides. That one was 1.6 to 1.8 times too high for five of nine films with much La or Zr, and only 0.4 to 0.6 of the four highest measured constants, those of Nb₂O₅, SrTa₂O₆, LaLuO₃ and a bismuth borate.", "electronic_dielectric_constant": 3.19, "static_dielectric_constant": 7.36, "mean_born_charges_e": {"Al": 2.8, "B": 2.05, "N": -2.14, "O": -1.87, "Si": 3.23}}, "notes_on_the_results": {"caution": ["In these cells, as last relaxed in r²SCAN+rVV10 by our DFT code, boron has only two neighbours within 2 Å at 7 of 103 sites. The learned potential's fast quench often leaves such atoms, which a real glass needn't have. In r²SCAN+rVV10, cells with them typically have a harmonic mode at 1,800 to 2,100 cm⁻¹, which cells without them lack."]}, "run_times": ["r²SCAN+rVV10 relaxation, perturbation theory with a field and Allen–Feldman sums in our DFT code, 6 runs (96 to 105 atoms): 209 to 416 s each on 16 vCPUs (AMD EPYC)."]}